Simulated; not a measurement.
{"formula": "BaSr2Mg2Ga2", "space_group": "R-3m", "property": "electric field gradients and quadrupole couplings", "method": {"name": "r²SCAN", "program": "dft", "known_error": "In our tests on 74 crystals, 83 quadrupole couplings of various elements lay typically 10% from the measured ones, and within 25% four times in five, though small ones can be far off."}, "notes": ["The gradients are for atoms at rest. Vzz is the tensor's principal value of largest size. A coupling is the size of eQVzz/h, for the isotope's tabulated quadrupole moment Q (Stone, IAEA, INDC(NDS)-0833, 2021)."], "caution": "Some of these results are doubtful; see the notes after them.", "values": {"sites": {"Ba": {"Vzz_1e21_V_per_m2": -3.44, "asymmetry": 0.0, "isotope": "137Ba", "quadrupole_coupling_size_MHz": 19.7, "highest_NQR_line_MHz": 9.83}, "Sr": {"Vzz_1e21_V_per_m2": 3.42, "asymmetry": 0.0, "isotope": "87Sr", "quadrupole_coupling_size_MHz": 25.2, "highest_NQR_line_MHz": 4.2}, "Mg": {"Vzz_1e21_V_per_m2": 2.74, "asymmetry": 0.0, "isotope": "25Mg", "quadrupole_coupling_size_MHz": 13.2, "highest_NQR_line_MHz": 3.95}, "Ga": {"Vzz_1e21_V_per_m2": 3.96, "asymmetry": 0.0, "Vzz_axis": "along c", "isotope": "69Ga", "quadrupole_coupling_size_MHz": 16.4, "highest_NQR_line_MHz": 8.2}}}, "structure": {"cell": {"a": 4.973, "c": 32.703}, "sites": [["Ba", "3a", 0, 0, 0], ["Sr", "6c", 0, 0, 0.1268], ["Mg", "6c", 0, 0, 0.406], ["Ga", "6c", 0, 0, 0.2558]], "relaxed_in": "r²SCAN", "starting_structure": "a calculated one from the Alexandria database"}, "ground_state": {"method": "r²SCAN", "program": "dft", "energy_above_hull_meV_per_atom": 68, "magnetic_order": "none"}, "notes_on_the_results": {"notes": ["By Löwdin's projections, Ga's p orbital along the axis of Vzz holds 0.99 electrons, and the two across it 1.06 each on average. These counts move charge from anions to cations, so they compare only between sites with like neighbours, and to about 0.03 electron. In our tests an imbalance of under 0.2 electron followed the gradient poorly.", "At Ba, Sr and Mg, a coarser mesh of k-points may change the gradient by up to a quarter, or by 0.04 × 10²¹ V/m² where it is small."]}, "run_times": {"this_property": ["r²SCAN single point with electric field gradients, 2 runs (7 atoms): 9 s (968 k-points) and 15 s (2,646 k-points) on 16 vCPUs (AMD EPYC).", "r²SCAN single point (7 atoms, 400 k-points): 15 s on 4 vCPUs (AMD EPYC).", "Together these used 7.4 vCPU-minutes."]}}